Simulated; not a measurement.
{"film": "densified amorphous SiO₂", "guest": "Sc", "method": "Plane-wave PAW DFT in our DFT code, at Γ, in fixed periodic cells with one added atom of the guest. Many starts were proposed by a learned potential, and r²SCAN found every structure here, with a cutoff of 330 eV, coarse grids and a held total spin. Energies are single points at those structures, with a free spin and the program's search for lower electronic states, in r²SCAN, r²SCAN+rVV10 and PBEsol at 570 eV, and in HSE06 and DD-PBE0 at 510 eV. (The cutoffs are smooth, and the program's warnings quote their upper ends, 10% higher.) Another method may prefer another site, spin or path than r²SCAN's. DD-PBE0 is PBE0 with 1/ε∞ of exact exchange, here 0.43. A full shell with a wide gap was tested for a magnetic state only in r²SCAN. There is no spin–orbit coupling, and no thermal or zero-point term. A cell's highest filled and lowest empty Kohn–Sham levels are given where they lie at the guest, shifted for its images, which can put them outside the gap.", "cells": "The film is modelled by 5 periodic cells, with no surface, which were chosen from 12 for a low energy and a wide gap. Each was built from chosen groups, with no dangling bond, by Wooten, Winer and Weaire's bond switching on our own rough springs, at a chosen 2.7 g/cm³, so its chemistry is assumed, and a deposited film has more defects. The learned potential PET-MAD-S 1.6 then relaxed each, with or without a brief anneal, and kept whichever of 40 or more local disturbances lowered it, and r²SCAN+rVV10 relaxed it to zero stress. This record uses 2 of them.", "check_against_measurements": "We found no measured energy of solution or charge level to check these against. Ten ions' bonds in silica, two silicate glasses and As₂Se₃ were a mean of 3.7% from those in X-ray absorption, and mostly too long, which missed our mark of 3%. The measured ions have compensating charges nearby, which these lack, and six are in a glass of another composition.", "known_errors": "Cells scatter by a median 0.14 eV, and in 10 trials another seed's first search moved the stablest energy by a mean of 0.15 eV (each about 6% of a typical one), and at worst by 0.65 eV. In cells four times as large, 9 energies at charge +1 moved by a mean of 0.02 eV (about 1%), 16 at +2 by 0.10 eV (2%), and 10 at higher charges by 0.25 eV (5%), and at worst by 0.53 eV. About a tenth of charged sites have a potential that is centred away from the guest, and can be further off. VASP's r²SCAN, at the same structures, differed from 21 energies of solution by a mean of 0.04 eV (1.5%). A search twice as hard found a site over 0.1 eV lower for 16 of 81 charges, and ended that much higher for 3. Real films have rarer and deeper sites, and other defects, than a few small cells do, and their density may differ.", "film_alone": {"atoms_in_a_cell": {"Si": 40, "O": 80}, "density_g_per_cm3": 2.57, "r²SCAN_permittivity_at_Γ_as_a_median_of_three_cells": {"static": 4.32, "optical": 2.33}, "gap_at_Γ_eV": {"r²SCAN": 6.37, "r²SCAN+rVV10": 6.26, "PBEsol": 5.62, "HSE06": 7.54, "DD-PBE0": 10.23}}, "definitions": "An energy of solution is that of moving one atom from its own crystal (hcp Sc, relaxed in each semilocal method on a dense mesh), or from the vacuum, to the lowest site found in a cell. Any electrons go to or from the middle of that method's gap. A real contact sets another Fermi level, and each eV higher adds the charge × 1 eV, so a negative energy needn't mean that the metal dissolves. A charge is the whole cell's, and needn't be the guest's oxidation state. Its images are corrected by Kumagai and Oba's scheme. Charges from 0 to +3 were tried. A learned potential relaxed over 100 starts in a cell, in its voids and its bonds, and at each charge r²SCAN relaxed the lowest few and some others. In cell 2 r²SCAN also started from low sites found there for Y. The guest replaces no atom, so a slow reaction with the film could end lower. A charge has values only if r²SCAN leaves no loose electron, hole or spin in the film in at least half of the cells, though the film's own bonds may take up or give a pair of electrons. A level under 0 or over the gap lies in a band. Two of the film's atoms count as bonded up to 0.33 Å over their covalent radii's sum, unless both are Si, Ge, B or P and they share two or more N, O or C neighbours. A bond is listed as broken or made only if their distance also changes by over 0.5 Å, and a metal's contacts with metals, Si or Ge aren't listed.", "stablest_charge_at_mid-gap": {"r²SCAN": "+1", "r²SCAN+rVV10": "+1", "PBEsol": "+1", "HSE06": "+1", "DD-PBE0": "+2"}, "its_mean_energy_of_solution_eV": {"from_its_crystal": {"r²SCAN": -1.39, "r²SCAN+rVV10": -1.57, "PBEsol": -1.3}, "from_the_free_atom": {"r²SCAN": -5.4, "r²SCAN+rVV10": -5.77, "PBEsol": -5.84, "HSE06": -5.08, "DD-PBE0": -5.16}}, "references'_moments_μB": {"the_free_atom": 1.0, "an_atom_of_its_crystal": {"r²SCAN": 0.7, "r²SCAN+rVV10": 0.7, "PBEsol": 0.0}}, "mean_charge_levels_over_the_valence_edge_eV": {"r²SCAN": {"+3/+1": 2.32, "+1/0": 5.09}, "r²SCAN+rVV10": {"+3/+1": 2.32, "+1/0": 5.06}, "PBEsol": {"+3/+1": 2.0, "+1/0": 4.71}, "HSE06": {"+3/+2": 3.1, "+2/+1": 3.27, "+1/0": 5.98}, "DD-PBE0": {"+3/+2": 4.42, "+2/+1": 5.21, "+1/0": 7.58}}, "methods_agree_on": {"the_stablest_charge": false, "the_sign_from_its_crystal": true, "the_sign_from_the_free_atom": true}, "by_charge": {"0": {"mean_from_its_crystal_eV": {"r²SCAN": 0.51, "r²SCAN+rVV10": 0.35, "PBEsol": 0.6}, "mean_from_the_free_atom_eV": {"r²SCAN": -3.5, "r²SCAN+rVV10": -3.84, "PBEsol": -3.93, "HSE06": -2.87, "DD-PBE0": -2.59}, "r²SCAN_lowest_sites": {"cell 1": {"from_its_crystal_eV": 0.59, "film's_bonds_changed": {"broken": {"Si–O": 2}, "made": {"Si–Si": 1}}, "neighbours_Å": "O 1.92, O 2.02, O 2.31, O 2.38, O 2.53, O 2.56", "cell's_moment_μB": 1.0, "guest's_Hirshfeld_moment_μB": 0.48, "highest_filled_level": {"over_the_film's_valence_edge_eV": 4.84, "share_on_the_guest": 0.46}, "atoms_within_3.6_Å_of_the_guest_xyz": "O 1.74 0.37 0.74; O 0.26 1.52 -1.30; O -1.16 1.60 1.20; O 0.67 -2.03 -1.04; O -0.13 -2.15 1.33; O -2.14 -1.40 -0.06; Si -1.73 -1.74 1.50; Si 1.51 1.32 -2.28; O 2.23 -0.18 -2.07; Si -1.54 0.83 2.63; Si 0.66 -3.09 0.25; O -0.59 -0.41 -3.25; Si 1.82 -1.72 -2.20; Si 3.22 0.13 1.19; O -2.31 -0.60 2.52; Si -1.32 3.20 0.78; O -0.19 0.69 3.50"}, "cell 2": {"from_its_crystal_eV": 0.44, "film's_bonds_changed": {"broken": {"Si–O": 2}}, "neighbours_Å": "O 1.94, O 1.95, O 2.16, O 2.30, O 2.87", "guest's_Bader_charge_e": 1.94, "cell's_moment_μB": 1.0, "guest's_Hirshfeld_moment_μB": 0.34, "highest_filled_level": {"over_the_film's_valence_edge_eV": 3.77, "share_on_the_guest": 0.3}, "lowest_empty_level": {"over_the_film's_valence_edge_eV": 5.38, "share_on_the_guest": 0.34}, "atoms_within_3.6_Å_of_the_guest_xyz": "O 1.41 1.01 -0.86; O -1.78 -0.21 0.77; O 0.57 0.84 1.90; O -0.39 -1.93 -1.19; Si 1.83 -0.49 1.86; O -0.83 0.12 -2.74; Si -0.56 -1.48 -2.78; Si -2.92 -1.30 0.94; Si 2.63 2.00 -0.66; Si -0.29 1.40 3.19; Si -1.23 -3.26 -0.60"}}}, "+1": {"mean_from_its_crystal_eV": {"r²SCAN": -1.39, "r²SCAN+rVV10": -1.57, "PBEsol": -1.3}, "mean_from_the_free_atom_eV": {"r²SCAN": -5.4, "r²SCAN+rVV10": -5.77, "PBEsol": -5.84, "HSE06": -5.08, "DD-PBE0": -5.06}, "r²SCAN_lowest_sites": {"cell 1": {"from_its_crystal_eV": -1.38, "charge_correction_in_that_eV": 0.41, "film's_bonds_changed": {"broken": {"Si–O": 2}, "made": {"Si–Si": 1}}, "neighbours_Å": "O 1.87, O 1.88, O 2.25, O 2.34, O 2.60, O 2.70", "cell's_moment_μB": 0, "lowest_empty_level": {"over_the_film's_valence_edge_eV": 4.81, "share_on_the_guest": 0.74}, "atoms_within_3.6_Å_of_the_guest_xyz": "O 1.65 0.24 0.85; O 0.30 1.39 -1.24; O -1.20 1.36 1.33; O 0.61 -2.07 -0.91; O -0.25 -2.16 1.43; O -2.24 -1.51 0.06; O 2.20 -0.32 -1.96; Si 1.55 1.18 -2.26; Si -1.87 -2.00 1.57; O -0.66 -0.52 -3.10; Si 0.56 -3.15 0.38; Si 1.76 -1.86 -2.09; Si -1.61 0.71 2.82; Si 3.15 0.00 1.33; Si -1.40 3.00 0.92; O -2.23 -0.75 2.53"}, "cell 2": {"from_its_crystal_eV": -1.39, "charge_correction_in_that_eV": 0.42, "film's_bonds_changed": {"broken": {"Si–O": 3}, "made": {"Si–Si": 1, "Si–O": 1}}, "neighbours_Å": "O 1.86, O 1.89, O 2.24, O 2.41, O 2.58", "cell's_moment_μB": 0, "lowest_empty_level": {"over_the_film's_valence_edge_eV": 4.65, "share_on_the_guest": 0.79}, "atoms_within_3.6_Å_of_the_guest_xyz": "O 1.29 -0.77 1.10; O 0.87 1.68 -0.11; O 1.32 -0.65 -1.69; O -1.32 0.71 1.89; O -0.95 -1.44 -1.92; Si 2.44 2.00 0.10; Si 0.34 -1.17 -2.91; O -3.06 0.19 -0.87; O -2.82 -1.27 1.26; Si -1.02 2.39 2.12; O 3.27 0.72 -0.53; Si -2.14 -0.58 2.57; Si 2.97 -0.40 -1.64; Si 2.44 -1.71 1.72; O -1.33 3.11 0.68"}}}, "+2": {"mean_from_its_crystal_eV": {"r²SCAN": -0.44, "r²SCAN+rVV10": -0.68, "PBEsol": -0.17}, "mean_from_the_free_atom_eV": {"r²SCAN": -4.45, "r²SCAN+rVV10": -4.88, "PBEsol": -4.71, "HSE06": -4.57, "DD-PBE0": -5.16}, "r²SCAN_lowest_sites": {"cell 1": {"from_its_crystal_eV": -0.39, "charge_correction_in_that_eV": 1.55, "film's_bonds_changed": "none", "neighbours_Å": "O 2.21, O 2.26, O 2.41, O 2.42, O 2.42, O 2.45, O 2.46", "guest's_Bader_charge_e": 1.68, "cell's_moment_μB": 1.0, "guest's_Hirshfeld_moment_μB": 0.81, "highest_filled_level": {"over_the_film's_valence_edge_eV": 3.11, "share_on_the_guest": 0.8}, "lowest_empty_level": {"over_the_film's_valence_edge_eV": 4.04, "share_on_the_guest": 0.75}, "atoms_within_3.6_Å_of_the_guest_xyz": "O -1.16 -0.42 -1.83; O 1.52 0.95 1.36; O 2.28 -0.69 -0.34; O -2.08 0.30 1.19; O -0.52 -2.35 0.14; O 0.82 1.15 -2.00; O -1.01 2.25 0.08; Si 2.67 -0.26 1.21; Si -1.78 1.91 1.49; Si -0.23 0.36 -2.97; O -0.62 1.87 2.63; O 1.23 -2.56 -1.80; Si 1.00 2.00 2.59; Si -0.11 -3.26 -1.23; Si -2.79 -0.84 -1.92; O 2.35 -1.49 2.18; Si -1.23 -2.96 1.55; Si 2.65 -2.03 -1.27; Si 1.91 2.43 -1.85"}, "cell 2": {"from_its_crystal_eV": -0.49, "charge_correction_in_that_eV": 1.53, "film's_bonds_changed": "none", "neighbours_Å": "O 2.24, O 2.29, O 2.29, O 2.39, O 2.41, O 2.44", "guest's_Bader_charge_e": 1.67, "cell's_moment_μB": 1.0, "guest's_Hirshfeld_moment_μB": 0.84, "highest_filled_level": {"over_the_film's_valence_edge_eV": 2.57, "share_on_the_guest": 0.82}, "lowest_empty_level": {"over_the_film's_valence_edge_eV": 3.81, "share_on_the_guest": 0.81}, "atoms_within_3.6_Å_of_the_guest_xyz": "O -2.07 0.15 -0.83; O -1.45 -1.66 0.64; O -0.13 0.18 2.28; O 0.63 0.18 -2.30; O 2.07 -0.29 1.20; O 0.52 2.23 -0.83; Si 1.47 0.34 2.60; Si -2.81 -1.21 -0.21; Si 1.18 1.76 -2.29; O -2.37 1.43 2.02; O 3.25 -0.57 -1.03; Si 0.29 -1.20 -3.23; Si -2.82 1.46 -1.57; Si -1.41 0.80 3.16; O 0.73 -2.53 -2.41"}}}, "+3": {"mean_from_its_crystal_eV": {"r²SCAN": 0.34, "r²SCAN+rVV10": 0.04, "PBEsol": 0.31}, "mean_from_the_free_atom_eV": {"r²SCAN": -3.67, "r²SCAN+rVV10": -4.15, "PBEsol": -4.22, "HSE06": -3.89, "DD-PBE0": -4.47}, "r²SCAN_lowest_sites": {"cell 1": {"from_its_crystal_eV": 0.71, "charge_correction_in_that_eV": 3.43, "film's_bonds_changed": "none", "neighbours_Å": "O 2.06, O 2.19, O 2.28, O 2.30, O 2.33, O 2.34, O 2.37", "guest's_Bader_charge_e": 2.21, "cell's_moment_μB": 0, "lowest_empty_level": {"over_the_film's_valence_edge_eV": 1.1, "share_on_the_guest": 0.82}, "atoms_within_3.6_Å_of_the_guest_xyz": "O -1.11 -0.42 -1.68; O 1.43 0.86 1.42; O 2.15 -0.74 -0.25; O 0.81 1.12 -1.84; O -1.96 0.26 1.24; O -0.88 2.16 0.21; O -0.48 -2.31 0.23; Si -0.21 0.37 -2.90; Si 2.66 -0.31 1.28; Si -1.74 1.89 1.60; O 1.21 -2.59 -1.74; O -0.61 1.84 2.77; Si -2.79 -0.85 -1.82; Si 1.01 1.97 2.68; Si -0.10 -3.29 -1.14; Si 1.95 2.40 -1.75; Si 2.64 -2.07 -1.21; Si -1.20 -2.97 1.65"}, "cell 2": {"from_its_crystal_eV": -0.02, "charge_correction_in_that_eV": 3.26, "film's_bonds_changed": {"broken": {"Si–O": 2}, "made": {"Si–O": 2}}, "neighbours_Å": "O 1.91, O 2.24, O 2.27, O 2.34, O 2.41, O 2.43, O 2.55", "guest's_Bader_charge_e": 2.16, "cell's_moment_μB": 0, "lowest_empty_level": {"over_the_film's_valence_edge_eV": 1.93, "share_on_the_guest": 0.82}, "atoms_within_3.6_Å_of_the_guest_xyz": "O 1.33 -0.96 -0.98; O 0.37 -1.64 1.47; O -0.89 1.31 -1.63; O 1.36 0.54 1.83; O 1.53 1.47 -1.14; O -1.76 -0.99 -1.35; O -2.01 0.57 1.47; Si 2.43 0.08 -1.52; Si 1.54 -1.00 2.44; Si 0.45 2.14 -2.16; Si -2.02 0.32 -2.35; O -0.45 -3.06 -0.54; Si 0.04 -3.21 0.99; Si -1.37 -2.60 -1.78; O -1.54 3.07 0.79"}}}}, "run_times": ["the guest's starting places, by geometry alone, 2 runs: 10 to 11 s each on 4 vCPUs (AMD EPYC 9755).", "relaxations with a learned potential, and not DFT, 16 runs (121 atoms): 8 to 32 s each on one shared H100.", "relaxations at each charge, in r²SCAN at the searches' cutoff, in our DFT code, 2 runs (121 atoms): 91 to 100 s each on one H100.", "relaxations at each charge, in r²SCAN at the searches' cutoff, in our DFT code, 5 runs (121 atoms): 88 to 574 s each on 4 vCPUs (AMD EPYC, AMD EPYC 9755).", "single points in r²SCAN, then r²SCAN+rVV10, then PBEsol, with the search for lower states, in our DFT code, 10 runs (120 to 121 atoms): 51 to 394 s each on 8 vCPUs (AMD EPYC, AMD EPYC 9755).", "single points in HSE06, then DD-PBE0, with the search for lower states, in our DFT code, 2 runs (120 atoms): 13 to 21 s each on one H200.", "relaxations of the film with the guest taken out, in r²SCAN at the searches' cutoff, in our DFT code, 3 runs (120 atoms): 330 to 395 s each on 4 vCPUs (AMD EPYC 9755).", "single points in HSE06, then DD-PBE0, with the search for lower states, in our DFT code, 8 runs (121 atoms): 14 to 50 s each on one H100.", "single points in r²SCAN, with the search for lower states, in our DFT code (120 atoms): 61 s on 8 vCPUs (AMD EPYC 9755).", "the free atom in r²SCAN, in our DFT code (1 atoms): 70 s on 8 vCPUs (AMD EPYC).", "the free atom in r²SCAN+rVV10, in our DFT code (1 atoms): 98 s on 8 vCPUs (AMD EPYC).", "the free atom in PBEsol, in our DFT code (1 atoms): 54 s on 8 vCPUs (AMD EPYC).", "the free atom in HSE06, in our DFT code (1 atoms): 101 s on 8 vCPUs (AMD EPYC).", "the free atom in DD-PBE0, in our DFT code (1 atoms): 282 s on 8 vCPUs (AMD EPYC 9755).", "the guest's own crystal, relaxed in r²SCAN, in our DFT code (2 atoms): 36 s on 8 vCPUs (AMD EPYC).", "the guest's own crystal, relaxed in r²SCAN+rVV10, in our DFT code (2 atoms): 35 s on 8 vCPUs (AMD EPYC).", "the guest's own crystal, relaxed in PBEsol, in our DFT code (2 atoms): 18 s on 8 vCPUs (AMD EPYC)."]}